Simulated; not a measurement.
{"formula": "Ni3In2Se2", "space_group": "R-3m", "property": "orbital make-up of the electronic states", "method": {"name": "r²SCAN, with Löwdin's projections of the states", "program": "our DFT code", "known_error": "In our tests on 61 crystals, our DFT code and VASP agreed within 0.05 eV on a centre and 1 point on a share nine times in ten, but another choice of orbitals often changes a share by 10 to 60% of itself, and typically moves a centre by 0.1 eV, or by 0.3 for an early metal's d and 0.7 for a metal's p."}, "notes": ["Our DFT code projects the states on free atoms' orbitals, made orthogonal by Löwdin's method, and our own script averages over energy, so counts and shares are approximate.", "A shell's centre is the mean energy of the middle 80% of its filled states, over all its element's atoms, and its marks are the means around their 10% and 90% points. Its count includes its share of the bonds, so a formally empty shell has one too.", "Energies are from the Fermi level, and states are counted down to −12 eV, or −17 for In 5s, In 5p and Se 4p. A shell may have gaps between its marks, so its centre is a mean and needn't be a level. Weight in a distant band can pull a mark far out, and the centre too.", "Densities of states are of both spins, and are converged to about 5%, except beside narrow peaks and in dips. Those at the Fermi level are averaged over about 0.1 eV, so beside a steep edge they take in its tail.", "The rest of the states lies in shells that aren't named, such as most elements' outer s, or in no orbital, as between the atoms. Most metals' empty p shells aren't projected on, so their neighbours' counts and shares take in part of that weight.", "These states are calculated without spin–orbit coupling, which would split In 5p and Se 4p."], "values": {"filled_shells": {"Ni 3d": {"electrons_per_atom": 8.9, "centre_eV": -2.01, "lower_mark_eV": -3.8, "upper_mark_eV": -0.9}, "In 5s": {"electrons_per_atom": 1.4, "centre_eV": -5.51, "lower_mark_eV": -7.8, "upper_mark_eV": -1.8}, "In 5p": {"electrons_per_atom": 1.9, "centre_eV": null, "lower_mark_eV": null, "upper_mark_eV": -1.1}, "Se 4p": {"electrons_per_atom": 4.4, "centre_eV": -4.48, "lower_mark_eV": -7.1, "upper_mark_eV": -1.4}}, "states_at_the_fermi_level_per_eV_per_atom": 0.53, "mean_states_per_eV_per_atom_in_ranges_from_the_fermi_level": {"−1.5 to 0 eV": 0.97, "−0.3 to 0 eV": 0.57, "0 to 0.3 eV": 0.4, "0 to 1.5 eV": 0.33}, "shares_at_the_fermi_level_percent": {"Ni 3d": 62, "Se 4p": 18, "In 5s": 9, "In 5p": 7, "the rest": 3}, "states_at_the_fermi_level_per_eV_per_atom_of_its_element": {"Ni 3d": 0.77, "In 5s": 0.17, "In 5p": 0.14, "Se 4p": 0.34}}, "structure": {"cell": {"a": 5.421, "c": 14.148}, "sites": [["Ni", "9d", 0.5, 0, 0.5], ["In", "3a", 0, 0, 0], ["In", "3b", 0, 0, 0.5], ["Se", "6c", 0, 0, 0.2825]], "relaxed_in": "r²SCAN", "starting_structure": "a calculated one from the Materials Project"}, "ground_state": {"method": "r²SCAN", "program": "our DFT code", "energy_above_hull_meV_per_atom": 27, "magnetic_order": "none"}, "notes_on_the_results": {"notes": ["Part of In 5p lies far down, among the s bands, which pull its lower mark down to −10.6 eV, and can pull its centre too, which comes out at −3.81 eV, so neither is given as a value.", "Within 1.5 eV of the Fermi level the density of states, per eV and atom and averaged over about 0.1 eV, is highest (2.40) at the lower end of that range. Within 1.5 eV of the Fermi level it is lowest (0.22) at +1.25 eV."]}, "run_times": {"this_property": ["Our DFT code, r²SCAN single point with density of states (7 atoms, 8×8×8 k-mesh, 15×15×15 k-mesh for the density of states): 11 s on 16 vCPUs (AMD EPYC)."]}}